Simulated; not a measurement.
{"formula": "Sr2IrO4", "space_group": "I4/mmm", "property": "surface energy and work function", "of": {"face": "(1 0 1)", "termination": "half a plane of O, with Sr at 0.55 Å beneath it as cut"}, "method": {"name": "r²SCAN on a slab", "program": "dft", "known_error": "In our r²SCAN tests on four faces of Fe and Ni, work functions were 0.25 to 1.0 eV too low, and Fe's mean surface energy matched measurement; other magnets' are untested."}, "notes": ["The slab was started in the crystal's magnetic order, and no other was tried at the face.", "The surface stress is rough: in our test on one face of a metal, it went from 0.8 to 1.9 N/m with the mesh and the thickness.", "The moments are sizes, for each element's outermost atoms, however deep those lie. Each is within a sphere whose radius is about 0.4 of its atom's shortest bond, so a change in that bond at the face changes the value by that alone.", "The cut leaves half of one plane on each side, and a face that ends in a whole plane can have very different values.", "The cut breaks 30.9 Sr–O (2.69 to 2.77 Å) and 3.9 Ir–O (1.96 Å) bonds per nm², for the two new faces together.", "The slab is bare and stoichiometric. A learned potential (PET-OMat) chose its cut and starting positions, from which r²SCAN relaxed it, with its middle held. A reconstruction may have been missed, and no other thickness was tried.", "The values leave out spin–orbit coupling.", "The remaining notes are on the crystal's structure and ground state.", "A real form can lie above another if it is made at high pressure or temperature. DFT can also misrank two forms, as r²SCAN puts rutile above anatase, and hcp Co above bcc.", "Without a U, r²SCAN can turn an insulating oxide or halide with moments into a metal.", "The magnetic orders were compared without spin–orbit coupling, which is strong on Ir, and can change which is lowest.", "r²SCAN can give a metal moments that are too large, or that the real one lacks, and can choose the wrong order."], "caution": "Some of these results are doubtful; see the notes after them.", "structure": {"cell": {"a": 3.911, "c": 12.667}, "sites": [["Sr", "4e", 0, 0, 0.3538], ["Ir", "2a", 0, 0, 0], ["O", "4c", 0, 0.5, 0], ["O", "4e", 0, 0, 0.1626]], "relaxed_in": "r²SCAN", "starting_structure": "a calculated one from the Materials Project", "slab": {"atoms": 42, "thickness_A": 11.2, "surface_cell": {"a": 3.91, "b": 13.26, "gamma": 90.0}}}, "values": {"surface_energy_J_per_m2": 1.2, "work_function_eV": 2.91, "tensile_surface_stress_averaged_over_directions_N_per_m": 1.6, "outer_atoms_move_out_from_slab_middle_A": {"O": -0.09}, "moment_within_spheres_of_topmost_atoms_μB": {"Ir": 0.77}, "their_moment_within_spheres_in_the_crystal_μB": {"Ir": 0.42}}, "ground_state": {"method": "r²SCAN", "program": "dft", "energy_above_hull_meV_per_atom": 26, "magnetic_order": "ferromagnetic", "kind_of_order_is_decided_in_this_method": false}, "notes_on_the_results": {"notes": ["The final run, on a finer mesh than the relaxation's, leaves forces of up to 0.09 eV/Å, so the moves are rough.", "Another cut of this face gives 1.22 J/m², as the mean of its two sides.", "Another cut of this face gives 1.19 J/m², as the mean of its two sides.", "Another cut of this face gives 1.18 J/m², as the mean of its two sides.", "The remaining notes are on the crystal's structure and ground state.", "Another structure of this formula, a measured one (COD 1521812) in space group I4_1/acd, lies 19 meV per atom below the crystal.", "The magnetic order is undecided, since the lowest states are too close to rank with confidence.", "Spin–orbit coupling takes the ground state's density of states at the Fermi level from 0.30 to 0.36 per eV per atom.", "Spin–orbit coupling takes the ground state's largest spin moment from 0.42 to 0.14 μB."]}, "run_times": {"this_property": ["The learned potential PET-OMat, screening and relaxations of candidate slabs, 3 runs (at most 96 atoms): from 71 s (1 face) to 3.8 min (13 faces) on 16 vCPUs (Intel Xeon), summing to 6.2 min.", "r²SCAN relaxation in a fixed cell, 6 runs (spin-polarised, cell with vacuum): from 64 s (14 atoms, 100 k-points, 4 steps) to 36 min (42 atoms, 30 k-points, 17 steps) on 16 vCPUs, summing to 1.8 h.", "r²SCAN single point, 10 runs (spin-polarised): from 21 s (14 atoms, 196 k-points, cell with vacuum) to 7.0 min (42 atoms, 56 k-points, cell with vacuum) on 16 vCPUs, summing to 29 min.", "r²SCAN single point (42 atoms, 56 k-points, spin-polarised, cell with vacuum): 17 min on 32 vCPUs (Intel Xeon).", "Together these used 47 vCPU-hours.", "These runs were for 6 cuts of its faces together."]}}